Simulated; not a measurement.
{"formula": "Ag3TaTe2Se2", "space_group": "Cmm2", "property": "Pockels effect", "method": {"name": "r²SCAN perturbation theory for χ⁽²⁾, the Raman tensors and the Born charges, and r²SCAN+rVV10 finite displacements for the vibrations at Γ, in a clamped cell at 0 K and at low optical frequency", "program": "The DFT code, with our own scripts for combining those by Veithen, Gonze and Ghosez's formula", "known_error": "In our tests on three crystals whose gaps in r²SCAN are under 1.5 eV, CdSe's r was 0.9 times the measured one, GaAs's 1.4 times, and CuCl's had the wrong sign."}, "notes": ["r is in Voigt's notation, with x, y and z along a, b and c. Symmetry gives the entries that aren't listed, and all change sign in the inverted crystal.", "Each largest value is over all polarisations of the light and directions of the field. The field's sense, which isn't given, is the one that makes r positive, and its parts' signs follow that.", "A field E changes the refractive index n by −n³rE/2.", "The values leave out spin–orbit coupling.", "The remaining notes are on the crystal's structure and ground state.", "r²SCAN+rVV10 puts Cu's and Ag's filled d levels too high, so such a compound's gap is typically 0.6 to 1.1 eV too narrow, and can close."], "values": {"largest_r_pm_per_V": 0.94, "largest_n3r_pm_per_V": 13.7, "largest_n3r_over_the_permittivity_along_the_field_pm_per_V": 2.11, "of_the_largest_r": {"light_polarised": "at θ = 43° from z and φ = 0° from x", "field": "at θ = 77° from z and φ = 180° from x", "electrons_part_pm_per_V": 1.09, "ions_part_pm_per_V": -0.15, "clamped_permittivity_along_the_field": 6.48, "vibrations_that_give_most": [{"frequency_cm-1": 84, "part_pm_per_V": -0.19, "kinetic_energy": "51% on Ag and 34% on Te"}, {"frequency_cm-1": 247, "part_pm_per_V": -0.08, "kinetic_energy": "70% on Se and 27% on Ta"}, {"frequency_cm-1": 199, "part_pm_per_V": 0.07, "kinetic_energy": "46% on Ta and 41% on Te"}]}, "r_pm_per_V": {"r51": 0.92, "r33": -0.52, "r13": 0.17, "r42": 0.15, "r23": -0.06}, "electrons_parts_pm_per_V": {"r51": 1.1, "r33": -1.01, "r13": 1.05, "r42": -0.14, "r23": -0.14}, "ions_parts_pm_per_V": {"r51": -0.18, "r33": 0.49, "r13": -0.88, "r42": 0.29, "r23": 0.07}, "refractive_indices_for_light_polarised": {"along a": 2.473, "along b": 2.454, "along c": 2.41}}, "structure": {"cell": {"a": 8.58, "b": 9.116, "c": 6.233}, "sites": [["Ag", "2a", 0, 0, 0], ["Ag", "4c", 0.25, 0.25, 0.4907], ["Ta", "2a", 0, 0, 0.4968], ["Te", "4d", 0.26, 0, 0.2484], ["Se", "4e", 0, 0.2191, 0.7258]], "relaxed_in": "r²SCAN+rVV10", "starting_structure": "a calculated one, made by putting other elements into a structure from the Materials Project or the Crystallography Open Database and relaxing it with the learned potential PET-OMat"}, "ground_state": {"method": "r²SCAN+rVV10", "program": "dft", "energy_above_hull_meV_per_atom": 73, "magnetic_order": "none"}, "notes_on_the_results": {"notes": ["The electrons' response keeps r²SCAN's own gap, which is about 1.5 eV on its k-mesh, though a mesh can miss the band edges. The cell is clamped, as above its acoustic resonances, so the part that a piezoelectric strain adds is left out.", "The product n³r is largest for about the same light and field as r.", "The ratio of n³r to the clamped permittivity along the field is largest for about the same light and field as r."]}, "run_times": {"this_property": ["r²SCAN DFPT Raman tensors and χ⁽²⁾ with their ground state (8 atoms, 4×4×4 k-mesh, 6×6×6 k-mesh for the density and further k-points of its own for the field's response): 3.9 min on 16 vCPUs (Intel Xeon).", "r²SCAN+rVV10 finite-difference Γ-point phonons with their ground state (8 atoms, 72 k-points): 63 s on 16 vCPUs (AMD EPYC).", "r²SCAN DFPT permittivity and Born charges with their ground state (8 atoms, 72 k-points, further k-points of its own for the field's response): 28 s on 16 vCPUs (AMD EPYC).", "Together these used 87 vCPU-minutes."]}}